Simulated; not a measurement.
{"formula": "La2CoAuC", "space_group": "P4/mmm", "property": "orbital make-up of the electronic states", "method": {"name": "r²SCAN, with Löwdin's projections of the states", "program": "our DFT code", "known_error": "In our tests on 61 crystals, our DFT code and VASP agreed within 0.05 eV on a centre and 1 point on a share nine times in ten, but another choice of orbitals often changes a share by 10 to 60% of itself, and typically moves a centre by 0.1 eV, or by 0.3 for an early metal's d and 0.7 for a metal's p."}, "notes": ["Our DFT code projects the states on free atoms' orbitals, made orthogonal by Löwdin's method, and our own script averages over energy, so counts and shares are approximate.", "A shell's centre is the mean energy of the middle 80% of its filled states, over all its element's atoms, and its marks are the means around their 10% and 90% points. Its count includes its share of the bonds, so a formally empty shell has one too.", "Energies are from the Fermi level, and states are counted down to −12 eV, or −17 for La 5d and C 2p. A shell may have gaps between its marks, so its centre is a mean and needn't be a level. Weight in a distant band can pull a mark far out, and the centre too.", "Densities of states are of both spins, and are converged to about 5%, except beside narrow peaks and in dips. Those at the Fermi level are averaged over about 0.1 eV, so beside a steep edge they take in its tail.", "The rest of the states lies in shells that aren't named, such as most elements' outer s, or in no orbital, as between the atoms. Most metals' empty p shells aren't projected on, so their neighbours' counts and shares take in part of that weight.", "The d shell of La is wide enough to take in part of the neighbours' states, so its weight in the filled states and at the Fermi level can be too high.", "The f shell of La is empty in the free atom, so its count is mixed in from other states, and its weight in the filled states and at the Fermi level depends much on the projection.", "These states are calculated without spin–orbit coupling, which would split Au 5d.", "The remaining notes are on the crystal's structure and ground state.", "r²SCAN puts the magnetic metals Cr, Fe and Co too low in energy beside many of their compounds, so one that has been made can seem unstable, most of all where that element is among its competing phases.", "r²SCAN can give a metal moments that are too large, or that the real one lacks, and can choose the wrong order."], "values": {"filled_shells": {"La 5d": {"electrons_per_atom": 2.1, "centre_eV": -2.48, "lower_mark_eV": -6.3, "upper_mark_eV": -0.4}, "La 4f": {"electrons_per_atom": 0.2, "centre_eV": -2.15, "lower_mark_eV": -5.3, "upper_mark_eV": -0.3}, "Co 3d": {"electrons_per_atom": 7.7, "centre_eV": -2.22, "lower_mark_eV": -4.3, "upper_mark_eV": -0.9}, "Au 5d": {"electrons_per_atom": 9.6, "centre_eV": -4.89, "lower_mark_eV": -5.2, "upper_mark_eV": -4.4}, "C 2p": {"electrons_per_atom": 3.3, "centre_eV": -2.99, "lower_mark_eV": -5.1, "upper_mark_eV": -1.2}}, "states_at_the_fermi_level_per_eV_per_atom": 0.46, "mean_states_per_eV_per_atom_in_ranges_from_the_fermi_level": {"−1.5 to 0 eV": 0.7, "−0.3 to 0 eV": 0.54, "0 to 0.3 eV": 0.5, "0 to 1.5 eV": 0.92}, "shares_at_the_fermi_level_percent": {"La 5d": 50, "Co 3d": 18, "La 4f": 6, "Au 5d": 3, "C 2p": 3, "the rest": 21}, "states_at_the_fermi_level_per_eV_per_atom_of_its_element": {"La 5d": 0.58, "La 4f": 0.068, "Co 3d": 0.41, "Au 5d": 0.068, "C 2p": 0.068}}, "structure": {"cell": {"a": 5.383, "c": 3.655}, "sites": [["La", "2e", 0, 0.5, 0.5], ["Co", "1a", 0, 0, 0], ["Au", "1c", 0.5, 0.5, 0], ["C", "1b", 0, 0, 0.5]], "relaxed_in": "r²SCAN", "starting_structure": "a calculated one from the Alexandria database"}, "ground_state": {"method": "r²SCAN", "program": "our DFT code", "energy_above_hull_meV_per_atom": 21, "magnetic_order": "antiferromagnetic"}, "notes_on_the_results": {"notes": ["Within 1.5 eV of the Fermi level the density of states, per eV and atom and averaged over about 0.1 eV, is highest (1.41) at −1.20 eV. It stays above half of that from −1.38 to −1.02 eV. Within 1.5 eV of the Fermi level it is lowest (0.43) at +0.10 eV."]}, "run_times": {"this_property": ["Our DFT code, r²SCAN single point with density of states (10 atoms, 245 k-points, 1,296-point k-mesh for the density of states, spin-polarised): 27 s on 16 vCPUs (AMD EPYC)."]}}